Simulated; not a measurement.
{"formula": "GaAl2VO6", "space_group": "R3", "property": "orbital make-up of the electronic states", "method": {"name": "r²SCAN+U (U = 1 eV on V), with Löwdin's projections of the states", "program": "our DFT code", "known_error": "In our tests on eleven compounds of Cr to Ni, VASP's U, which acts on other orbitals than our DFT code's, gave the d states 1 to 9 points more of the valence edge, in one made the lowest empty state another band's, and moved the d states' centre up by up to 0.4 eV and the anion's p down by up to 0.6 in the five where those were compared, while another choice of orbitals often changes a share by 10 to 60% of itself."}, "notes": ["Our DFT code projects the states on free atoms' orbitals, made orthogonal by Löwdin's method, and our own script averages over energy, so counts and shares are approximate.", "A shell's centre is the mean energy of the middle 80% of its filled states, over all its element's atoms, and its marks are the means around their 10% and 90% points. Its count includes its share of the bonds, so a formally empty shell has one too.", "What a shell has below the lowest energy that is counted, as in the 2s bands of N, O and F, is left out, so its count can be short.", "Energies are from the valence-band top, and states are counted down to −12 eV, or −17 for Ga 4s. A shell may have gaps between its marks, so its centre is a mean and needn't be a level. Weight in a distant band can pull a mark far out, and the centre too.", "The U lowers the filled states of the shell that it acts on and raises the empty ones, so these figures depend on its size.", "The shares of the highest filled and the lowest empty state are means over any states that are degenerate with them. Those within 0.3 eV can differ, since a flatter band nearby can outweigh that state.", "The rest of the states lies in shells that aren't named, such as most elements' outer s, or in no orbital, as between the atoms. Most metals' empty p shells aren't projected on, so their neighbours' counts and shares take in part of that weight.", "The remaining notes are on the crystal's structure and ground state.", "In our tests on oxides, the gap in r²SCAN with a U missed measured ones by 0.5 eV on average, and was about as often too wide as too narrow.", "r²SCAN+U can choose the wrong magnetic order, or give one to a crystal that really has none."], "caution": "The crystal's structure or ground state is in some doubt; see the notes after the results.", "structure": {"cell": {"a": 4.907, "c": 13.226}, "sites": [["Ga", "3a", 0, 0, 0], ["Al", "3a", 0, 0, 0.2067], ["Al", "3a", 0, 0, 0.71], ["V", "3a", 0, 0, 0.5021], ["O", "9b", 0.0366, 0.6849, 0.2761], ["O", "9b", 0.0447, 0.353, 0.7755]], "relaxed_in": "r²SCAN+U (U = 1 eV on V)", "starting_structure": "a calculated one from the Alexandria database"}, "values": {"filled_shells": {"Ga 4s": {"electrons_per_atom": 0.5, "centre_eV": -7.53, "lower_mark_eV": -8.3, "upper_mark_eV": -4.3}, "Ga 4p": {"electrons_per_atom": 0.7, "centre_eV": -5.57, "lower_mark_eV": -7.3, "upper_mark_eV": -3.3}, "Al 3p": {"electrons_per_atom": 0.7, "centre_eV": -5.7, "lower_mark_eV": -7.5, "upper_mark_eV": -3.6}, "V 3d": {"electrons_per_atom": 3.1, "centre_eV": -2.16, "lower_mark_eV": -6.4, "upper_mark_eV": -0.1}, "O 2p": {"electrons_per_atom": 5.1, "centre_eV": -4.39, "lower_mark_eV": -7.3, "upper_mark_eV": -2.5}}, "shares_within_0.3_eV_of_the_valence_band_top_percent": {"V 3d": 78, "O 2p": 18, "Al 3p": 1, "Ga 4p": 1, "Ga 4s": 1, "the rest": 2}, "shares_within_0.3_eV_of_the_conduction_band_bottom_percent": {"V 3d": 87, "O 2p": 9, "Ga 4s": 1, "the rest": 2}, "shares_of_the_highest_filled_state_percent": {"V 3d": 75, "O 2p": 23, "Al 3p": 1, "the rest": 2}, "shares_of_the_lowest_empty_state_percent": {"V 3d": 87, "O 2p": 7, "Ga 4s": 2, "the rest": 4}}, "ground_state": {"method": "r²SCAN+U", "program": "our DFT code", "energy_above_hull_meV_per_atom": 38, "magnetic_order": "antiferromagnetic"}, "notes_on_the_results": {"notes": ["The remaining notes are on the crystal's structure and ground state.", "The electrons with a U may settle in several states, and this is the lowest that a search found in this cell."]}, "run_times": {"this_property": ["Our DFT code, r²SCAN+U single point with density of states (20 atoms, 100 k-points, 1,056-point k-mesh for the density of states, spin-polarised): 1.8 min on 16 vCPUs (AMD EPYC)."]}}